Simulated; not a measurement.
{"formula": "C6H14N4O4S", "space_group": "C2/c", "property": "relaxed structure and formation energy", "method": {"name": "r²SCAN+rVV10", "program": "dft", "known_error": "On molecular and organic crystals with hydrogen in our tests, none with a Hubbard U, it put 14 formation energies 0.1 eV per atom below their measured enthalpies, and made volumes 5% too small, on average. Its competing phases and elements may have used any of our builds. Put on one zero, their energies agreed within 0.13 meV per atom in nine of ten, but about one magnetic run in fifty ended in another state."}, "notes": ["The hull is built from a list of measured and predicted phases of these elements, in the same method. Most of those were relaxed by a learned potential and then loosely by DFT, which in a few left the potential's cell as it was.", "The formation energy leaves out zero-point energy, which matters with so much hydrogen, and in our tests those of compounds rich in N–H bonds lay 0.06 to 0.19 eV per atom below their measured enthalpies.", "The cohesive energy is relative to free atoms, and not to free molecules.", "An organic compound can lie far above the hull and still keep, since its bonds change only over high barriers.", "The groups are judged by their atoms' distances, and leave out bonds to metals.", "A label such as C1 counts that element's sites, in the structure's order.", "The formation energy is relative to graphite, H₂ molecules, O₂ molecules, N₂ molecules and orthorhombic S₈.", "Our list of phases has no other structure of this formula, so none was compared.", "In a crystal of molecules, the gap in r²SCAN+rVV10 was typically 35 to 45% narrower than by G₀W₀ in our tests."], "values": {"formation_energy_eV_per_atom": -0.443, "energy_above_hull_meV_per_atom": 143, "cohesive_energy_eV_per_atom": 4.33, "band_gap_eV": 5.22, "gap_is_direct": true, "least_direct_gap_eV": 5.22, "density_g_per_cm3": 1.65, "volume_Å3_per_atom": 8.26, "magnetic_order": "none", "covalent_groups_of_non_metals_per_formula_unit": {"C6H14N4O4S": 1}, "dimensions_of_bonding": 0, "is_polar": false, "nearest_neighbours_Å": {"H–N": 1.02, "C–H": 1.09, "C–O": 1.24, "O–S": 1.44}, "neighbours": {"C1": "2 H at 1.09 and 1.10 Å (107° apart) and 2 C at 1.51 and 1.52 Å (C–C–C 112°)", "C2": "2 H at 1.09 and 1.10 Å (108° apart), 1 N at 1.47 Å and 1 C at 1.52 Å (N–C–C 108°)", "C3": "1 O at 1.24 Å, 1 N at 1.33 Å (O–C–N 122°) and 1 C at 1.51 Å", "H1, H4 and H7": "1 N at 1.02 Å, facing 1 O at 1.84 to 1.93 Å (N–H···O 155 to 175°)", "H2, H3, H5 and H6": "1 C at 1.09 to 1.10 Å", "O1": "1 S at 1.44 Å", "O2": "1 C at 1.24 Å", "N1": "2 H at 1.02 Å (120° apart) and 1 C at 1.33 Å", "N2": "1 H at 1.02 Å, 1 C at 1.47 Å and 1 S at 1.62 Å (C–N–S 118°)", "S": "2 O at 1.44 Å (120° apart) and 2 N at 1.62 Å"}, "lowest_mixture_of_other_formulas": [{"formula": "NH4CH2O2N", "space_group": "Ibam", "share_of_atoms": 0.379, "formation_energy_eV_per_atom": -0.731, "structure_is_from": "the Materials Project"}, {"formula": "(NH4)2SO4", "space_group": "Pna2_1", "share_of_atoms": 0.259, "formation_energy_eV_per_atom": -0.92, "structure_is_from": "the Materials Project"}, {"formula": "(NH4)2S", "space_group": "Fm-3m", "share_of_atoms": 0.19, "formation_energy_eV_per_atom": -0.377, "structure_is_from": "OQMD"}, {"formula": "C", "share_of_atoms": 0.172}], "energy_above_that_mixture_meV_per_atom": 143}, "structure": {"cell": {"a": 8.602, "b": 5.482, "c": 20.614, "beta": 99.85}, "sites": [["C", "8f", 0.0108, 0.1012, 0.1183], ["C", "8f", 0.0709, 0.2876, 0.345], ["C", "8f", 0.1048, 0.0503, 0.9285], ["H", "8f", 0.0676, 0.3005, 0.561], ["H", "8f", 0.0856, 0.0195, 0.6526], ["H", "8f", 0.0888, 0.1949, 0.0895], ["H", "8f", 0.1202, 0.3517, 0.9864], ["H", "8f", 0.1389, 0.1944, 0.3119], ["H", "8f", 0.152, 0.3976, 0.3795], ["H", "8f", 0.1586, 0.3735, 0.2049], ["O", "8f", 0.1402, 0.2542, 0.7782], ["O", "8f", 0.2452, 0.0117, 0.4446], ["N", "8f", 0.0471, 0.2505, 0.9523], ["N", "8f", 0.0496, 0.4496, 0.1915], ["S", "4e", 0, 0.614, 0.25]], "relaxed_in": "r²SCAN+rVV10", "before_relaxation": {"source": "a measured one from the Crystallography Open Database", "space_group": "C2/c", "cell": {"a": 8.653, "b": 5.597, "c": 21.425, "beta": 99.64}, "sites": [["C", "8f", 0.0102, 0.0771, 0.1186], ["C", "8f", 0.0685, 0.249, 0.3428], ["C", "8f", 0.1054, 0.0634, 0.9276], ["H", "8f", 0.0463, 0.2989, 0.5599], ["H", "8f", 0.0744, 0.0328, 0.6469], ["H", "8f", 0.0789, 0.1654, 0.0955], ["H", "8f", 0.1108, 0.3438, 0.9787], ["H", "8f", 0.1249, 0.1612, 0.3146], ["H", "8f", 0.1432, 0.3465, 0.3705], ["H", "8f", 0.1452, 0.4062, 0.1869], ["O", "8f", 0.1383, 0.3072, 0.7772], ["O", "8f", 0.243, 0.0001, 0.443], ["N", "8f", 0.0501, 0.2583, 0.9516], ["N", "8f", 0.0508, 0.4027, 0.1945], ["S", "4e", 0, 0.5642, 0.25]]}}, "measured": ["Measured at an unlisted temperature: a = 8.653 Å, b = 5.597 Å, c = 21.425 Å and β = 99.64° (Journal of the American Chemical Society, 1998; COD 4116864). The relaxed volume is 6.4% smaller. In the measured cell, the relaxed fractional coordinates put every atom but H within 0.30 Å of its measured place, and every H within 0.43 Å. A measured place of H is often rough, above all where it was found with X-rays, which hardly see H and put it too near the atom that it is bonded to."], "notes_on_the_results": {"notes": ["DFT reaches this structure both by itself and after a learned potential has taken the relaxation's first steps. No distortion of lower symmetry was looked for, except any that an order of spins or orbitals brings, so the crystal may be unstable against one.", "Its volume ends 6% smaller than in the measured structure from which it began. The calculation leaves out thermal and zero-point expansion.", "The strongest bonds, judged by their lengths, form separate C₆H₁₄O₄N₄S groups, and the shortest contact between those is H–O at 1.84 Å. Between atoms other than H it is O–N at 2.86 Å.", "No moments survive from a start with parallel spins.", "The band gap is direct, at the zone-boundary point k = (0.5, 0.5, −0.5). Here k is in the reciprocal axes of the conventional cell."]}, "run_times": {"relaxation_and_ground_state": ["The learned potential PET-MAD, first guess at the structure, which DFT may not use (58 atoms): 19 s on 4 vCPUs (Intel Xeon).", "r²SCAN+rVV10 single point (58 atoms, 21 k-points, spin-polarised): 3 s on one H100 GPU.", "r²SCAN+rVV10 single point (58 atoms, 21 k-points, spin-polarised): 9 s on 16 vCPUs (AMD EPYC).", "r²SCAN+rVV10 relaxation (58 atoms, 21 k-points, 16 steps): 9 s on one H100 GPU.", "r²SCAN+rVV10 relaxation, 2 runs (58 atoms): 12 s (15 k-points, 11 steps) and 20 s (100 k-points, 2 steps) on 16 vCPUs (AMD EPYC).", "r²SCAN+rVV10 relaxation (58 atoms, 16 k-points, 7 steps): 36 s on 4 vCPUs (Intel Xeon 6975P-C).", "r²SCAN+rVV10 single point with band energies, 2 runs (58 atoms, 21 k-points): 10 s (bands at 58 k-points) and 20 s (bands at 45 k-points) on 16 vCPUs (AMD EPYC).", "Together these used 23 vCPU-minutes and 12 s of an H100."]}}